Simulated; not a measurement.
{"formula": "La6GaAl", "space_group": "I4/mmm", "property": "Bader charges", "method": {"name": "r²SCAN, with Bader's analysis of the density", "program": "our DFT code", "known_error": "In our tests on over 100 crystals, our DFT code's and VASP's mean charges of an element differed by 0.01 e in the median, and by about 0.3 e at most, in perchlorates, where our DFT code's match a calculation with all the electrons."}, "notes": ["Sites are numbered by element in the order of the structure's list, and are given only where an element's atoms differ by 0.05 e or more.", "A Bader charge is not an oxidation state: in a salt it's usually smaller, and in an alloy it also counts how the atoms share the space.", "Our own script averages the atoms' charges, and gives any maximum of the density on a bond between two like atoms of a non-metal or metalloid to those atoms.", "Electrons between the atoms, as in an electride, count as an atom's unless the density has a maximum there."], "caution": "The crystal's structure or ground state is in some doubt; see the notes after the results.", "values": {"mean_charges_e": {"La": 0.46, "Ga": -1.42, "Al": -1.36}, "charges_of_unlike_sites_e": {"La1": 0.06, "La2": 0.66}, "mean_basin_volumes_Å3": {"La": 33.3, "Ga": 31.8, "Al": 32.4}}, "structure": {"cell": {"a": 5.527, "c": 17.301}, "sites": [["La", "4e", 0, 0, 0.2509], ["La", "8g", 0, 0.5, 0.1009], ["Ga", "2a", 0, 0, 0], ["Al", "2b", 0, 0, 0.5]], "relaxed_in": "r²SCAN", "starting_structure": "a calculated one from the Alexandria database"}, "ground_state": {"method": "r²SCAN", "program": "our DFT code", "energy_above_hull_meV_per_atom": 56, "magnetic_order": "antiferromagnetic"}, "notes_on_the_results": {"notes": ["The remaining notes are on the crystal's structure and ground state.", "Only some starts reach its moments, and DFT often gives such a metal moments that the real one lacks, so this one's may not be real."]}, "run_times": {"this_property": ["Our DFT code, r²SCAN single point with Bader charges, 2 runs (16 atoms, 243 k-points, spin-polarised): 64 s to 2.4 min each on 16 vCPUs (AMD EPYC)."]}}